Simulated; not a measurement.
{"formula": "Li3Gd(BO3)2", "space_group": "P2_1/c", "property": "electric field gradients and quadrupole couplings", "method": {"name": "r²SCAN", "program": "dft", "known_error": "In our tests on 74 crystals, none a known magnet or with a U, 83 quadrupole couplings lay typically 10% from the measured ones, but small ones can be far off, and in four salts with nearly degenerate d orbitals Fe's Mössbauer splittings were mostly 1.6 to 3 times too large."}, "notes": ["The gradients are for atoms at rest. Vzz is the tensor's principal value of largest size. A coupling is the size of eQVzz/h, for the isotope's tabulated quadrupole moment Q (Stone, IAEA, INDC(NDS)-0833, 2021). A site's number counts its element's sites in the structure's order.", "Spin–orbit coupling is left out, which can move the gradients at and beside Gd. In our tests it moved some heavy elements' by next to nothing, and Bi's in Bi₂Se₃ by over half.", "The gradient at Gd is less sure than the known error says: in our tests on three metals, Gd's was 0.4 to 1.6 times the measured one.", "The gradients are those of the magnetic state, whose order, uneven filling of the orbitals or slight distortion can give a site a gradient or an asymmetry that the structure's symmetry forbids. Where it makes a site's atoms differ, the largest is given. An NQR line leaves out the hyperfine field of that order, which would split it.", "The remaining notes are on the crystal's structure and ground state.", "The gap in r²SCAN is typically 20 to 30% too narrow, by our tests.", "r²SCAN can choose the wrong magnetic order, or give one to a crystal that really has none."], "caution": "Some of these results are doubtful; see the notes after them.", "structure": {"cell": {"a": 8.732, "b": 6.393, "c": 10.071, "beta": 117.01}, "sites": [["Li", "4e", 0.1054, 0.2437, 0.478], ["Li", "4e", 0.2041, 0.5613, 0.1662], ["Li", "4e", 0.3366, 0.7209, 0.5419], ["Gd", "4e", 0.3175, 0.0265, 0.2995], ["B", "4e", 0.0409, 0.6632, 0.8235], ["B", "4e", 0.4482, 0.1702, 0.1066], ["O", "4e", 0.0888, 0.7108, 0.7132], ["O", "4e", 0.1176, 0.2097, 0.6871], ["O", "4e", 0.1643, 0.5598, 0.9484], ["O", "4e", 0.2968, 0.0636, 0.0595], ["O", "4e", 0.4401, 0.6788, 0.2424], ["O", "4e", 0.4905, 0.2163, 0.5125]], "relaxed_in": "r²SCAN", "starting_structure": "a measured one from the Crystallography Open Database"}, "values": {"sites": {"Li1": {"Vzz_1e21_V_per_m2": 0.17, "asymmetry": 0.9, "isotope": "7Li", "quadrupole_coupling_size_MHz": 0.165, "highest_NQR_line_MHz": 0.093}, "Li2": {"Vzz_1e21_V_per_m2": 0.128, "asymmetry": 0.55, "isotope": "7Li", "quadrupole_coupling_size_MHz": 0.124, "highest_NQR_line_MHz": 0.065}, "Li3": {"Vzz_1e21_V_per_m2": -0.127, "asymmetry": 0.56, "isotope": "7Li", "quadrupole_coupling_size_MHz": 0.123, "highest_NQR_line_MHz": 0.065}, "Gd": {"Vzz_1e21_V_per_m2": -12.6, "asymmetry": 0.65, "isotope": "155Gd", "quadrupole_coupling_size_MHz": 386, "highest_NQR_line_MHz": 206}, "B1": {"Vzz_1e21_V_per_m2": 2.71, "asymmetry": 0.06, "Vzz_axis": "at 90° to its shortest bond (to O)", "isotope": "11B", "quadrupole_coupling_size_MHz": 2.66, "highest_NQR_line_MHz": 1.33}, "B2": {"Vzz_1e21_V_per_m2": 2.72, "asymmetry": 0.11, "Vzz_axis": "at 88° to its shortest bond (to O)", "isotope": "11B", "quadrupole_coupling_size_MHz": 2.67, "highest_NQR_line_MHz": 1.34}, "O1": {"Vzz_1e21_V_per_m2": -5.37, "asymmetry": 0.96, "isotope": "17O", "quadrupole_coupling_size_MHz": 3.32, "highest_NQR_line_MHz": 0.885}, "O2": {"Vzz_1e21_V_per_m2": -5.41, "asymmetry": 0.95, "isotope": "17O", "quadrupole_coupling_size_MHz": 3.35, "highest_NQR_line_MHz": 0.892}, "O3": {"Vzz_1e21_V_per_m2": -5.04, "asymmetry": 0.89, "isotope": "17O", "quadrupole_coupling_size_MHz": 3.12, "highest_NQR_line_MHz": 0.84}, "O4": {"Vzz_1e21_V_per_m2": -5.21, "asymmetry": 0.93, "isotope": "17O", "quadrupole_coupling_size_MHz": 3.22, "highest_NQR_line_MHz": 0.863}, "O5": {"Vzz_1e21_V_per_m2": 4.04, "asymmetry": 0.94, "isotope": "17O", "quadrupole_coupling_size_MHz": 2.5, "highest_NQR_line_MHz": 0.668}, "O6": {"Vzz_1e21_V_per_m2": 4.59, "asymmetry": 0.93, "isotope": "17O", "quadrupole_coupling_size_MHz": 2.84, "highest_NQR_line_MHz": 0.76}}}, "ground_state": {"method": "r²SCAN", "program": "dft", "energy_above_hull_meV_per_atom": 0, "magnetic_order": "antiferromagnetic", "kind_of_order_is_decided_in_this_method": false}, "notes_on_the_results": {"notes": ["By Löwdin's projections, B1's p orbital along the axis of Vzz holds 0.55 electrons, and the two across it 0.65 each on average; B2's p orbital along the axis of Vzz holds 0.55 electrons, and the two across it 0.65 each on average. These counts move charge from anions to cations, so they compare only between sites with like neighbours, and to about 0.03 electron. In our tests an imbalance of under 0.2 electron followed the gradient poorly.", "Where the asymmetry is near 1, Vzz's sign and axis say little.", "The remaining notes are on the crystal's structure and ground state.", "The magnetic order is undecided, since the lowest states are too close to rank with confidence."]}, "run_times": {"this_property": ["r²SCAN single point with electric field gradients (48 atoms, 84 k-points, spin-polarised): 1.8 min on 16 vCPUs (AMD EPYC).", "r²SCAN single point (48 atoms, 84 k-points, spin-polarised): 2.9 min on 16 vCPUs (AMD EPYC).", "Together these used 74 vCPU-minutes."]}}